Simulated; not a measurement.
{"formula": "Mg2Te3O8", "space_group": "C2/c", "property": "lattice thermal conductivity", "of": {"temperature_K": 300}, "method": {"name": "the phonons' Boltzmann equation with three-phonon, four-phonon and isotope scattering, and wave-like tunnelling between branches, on forces from r²SCAN", "program": "The DFT code, phono3py 4.13 and FourPhonon 1.3, with our own scripts for the force constants", "known_error": "In our test of r²SCAN near 300 K on 44 crystals that are bonded in three dimensions, it lay typically 13% above single crystals' measured values and 50% above polycrystals', and one in ten was off by a factor of 2."}, "notes": ["The crystal is taken as perfectly ordered, and any mixing of its elements on one kind of site, as in a solid solution, would usually lower the conductivity, and greatly if their masses differ widely.", "The conductivity is a mean over directions, for the perfect lattice as it is at 0 K, whether or not that survives to this temperature.", "The force constants were fitted to the forces in 70 randomly displaced supercells, with Born charges found by perturbation theory with r²SCAN.", "The strongest bonds set the cubic forces' share, which says little of a loosely held atom.", "The carriers' medians are weighted by the heat that each mode carries, and that of the free path needn't be the product of the other two. These medians follow whichever modes still carry the heat, so more scattering can raise them.", "Branches are counted from the lowest at each wavevector.", "The phonons' mesh has 270 wavevectors, and a listed mode's share of the heat is that of all its equivalent wavevectors together. The modes nearest Γ also stand for the longer waves that the mesh misses, so their shares, and those of the lowest frequencies, depend on the mesh.", "Tunnelling between branches is in the conductivity, and is left out of the shares of the heat and of the medians.", "The grains' walls are taken to scatter every phonon. The values by axis within one grain have the bulk crystal's tunnelling.", "An element's sites are numbered in the order in which the structure lists them.", "Wavevectors q are in the reciprocal axes of the conventional cell.", "The values leave out spin–orbit coupling.", "The remaining notes are on the crystal's structure and ground state.", "The gap in r²SCAN is typically 20 to 30% too narrow, by our tests."], "structure": {"cell": {"a": 12.64, "b": 5.232, "c": 11.616, "beta": 98.52}, "sites": [["Mg", "8f", 0.2322, 0.1917, 0.3528], ["Te", "4e", 0, 0.8405, 0.25], ["Te", "8f", 0.1366, 0.1881, 0.0568], ["O", "8f", 0.0804, 0.0659, 0.3528], ["O", "8f", 0.1143, 0.1334, 0.636], ["O", "8f", 0.2005, 0.3544, 0.1926], ["O", "8f", 0.2369, 0.4916, 0.9733]], "relaxed_in": "r²SCAN", "starting_structure": "a calculated one from the Materials Project"}, "values": {"conductivity_W_per_m_K": 3.2, "conductivity_by_axis_W_per_m_K": {"a": 3.4, "b": 2.8, "c": 3.6}, "principal_conductivities_W_per_m_K": [2.8, 2.9, 4.0], "isotopically_pure_conductivity_W_per_m_K": 3.2, "conductivity_in_100_nm_grains_W_per_m_K": 2.4, "conductivity_by_axis_within_one_100_nm_grain_W_per_m_K": {"a": 2.6, "b": 2.0, "c": 2.7}, "frequency_below_which_heat_is_carried_in_100_nm_grains_cm-1": {"50%": 55, "90%": 264}, "percent_of_heat_by_the_lowest_three_branches_in_100_nm_grains": 57, "lattice_thermal_diffusivity_mm2_per_s": 1.5, "isochoric_heat_capacity_MJ_per_m3_K": 2.16, "heat_carriers": {"median_free_path_nm": 30, "median_speed_km_per_s": 2.3, "median_lifetime_ps": 12, "percent_of_heat_capacity_that_carries_half_the_heat": 0.76}, "frequency_below_which_heat_is_carried_cm-1": {"50%": 46, "90%": 193}, "percent_of_heat_by_frequency_cm-1": {"0 to 50": 55, "50 to 100": 28, "100 to 150": 5, "150 to 200": 3, "200 to 250": 2, "250 to 300": 2, "300 to 350": 1, "over 350": 4}, "percent_of_heat_by_branch": {"1": 22, "2": 26, "3": 20, "4": 4, "5": 6, "6": 3, "7 to 78": 19}, "modes_that_carry_the_most_heat": [{"branch": 3, "at": "q = (0, 1/9, 0)", "equivalent_wavevectors": 2, "frequency_cm-1": 32, "speed_km_per_s": 4.1, "lifetime_ps": 38, "percent_of_heat": 3.4}, {"branch": 2, "at": "q = (0, 0, 1/5)", "equivalent_wavevectors": 2, "frequency_cm-1": 17, "speed_km_per_s": 2.9, "lifetime_ps": 85, "percent_of_heat": 2.8}, {"branch": 2, "at": "q = (0, 1/9, 1/5)", "equivalent_wavevectors": 4, "frequency_cm-1": 28, "speed_km_per_s": 3.0, "lifetime_ps": 33, "percent_of_heat": 2.5}, {"branch": 3, "at": "q = (0, 0, 1/5)", "equivalent_wavevectors": 2, "frequency_cm-1": 27, "speed_km_per_s": 4.5, "lifetime_ps": 31, "percent_of_heat": 2.4}, {"branch": 1, "at": "q = (0, 1/9, 1/5)", "equivalent_wavevectors": 4, "frequency_cm-1": 23, "speed_km_per_s": 2.5, "lifetime_ps": 44, "percent_of_heat": 2.4}, {"branch": 3, "at": "q = (0, 1/9, 1/5)", "equivalent_wavevectors": 4, "frequency_cm-1": 37, "speed_km_per_s": 3.7, "lifetime_ps": 19, "percent_of_heat": 2.3}, {"branch": 2, "at": "q = (1/3, 0, 0)", "equivalent_wavevectors": 2, "frequency_cm-1": 27, "speed_km_per_s": 3.3, "lifetime_ps": 30, "percent_of_heat": 2.2}, {"branch": 1, "at": "q = (0, 1/9, 0)", "equivalent_wavevectors": 2, "frequency_cm-1": 15, "speed_km_per_s": 2.1, "lifetime_ps": 83, "percent_of_heat": 2.0}], "heat_capacity_weighted_anharmonic_linewidth_percent_of_frequency": 2.3, "cubic_forces_at_classical_thermal_displacements_percent_of_harmonic": 15, "four_phonon_percent_of_heat_carrying_phonons_scattering": 7, "tunnelling_percent_of_conductivity": 13}, "ground_state": {"method": "r²SCAN", "program": "dft", "energy_above_hull_meV_per_atom": 0, "magnetic_order": "none"}, "notes_on_the_results": {"notes": ["The direction of the lowest principal value lies along b.", "The conductivity would be 6% higher without four-phonon scattering, and unchanged in the relaxation-time approximation.", "Our own correction for the longest sound waves, which phono3py's mesh samples poorly, gives 13% of the conductivity.", "Tunnelling isn't calculated again for the mean values without four-phonon scattering, with one isotope of each element and in grains, but is held at 0.42 W/(m K).", "By the fitted force constants, the lowest optical mode at Γ is 63 cm⁻¹, moving the atoms mostly along b, with 73% of its kinetic energy on Te (40% on Te1 and 33% on Te2) and 20% on O; and the lowest mode of the waves that double the cell, at the zone-boundary point q = (1, 0, 0), is 34 cm⁻¹, with 67% of its kinetic energy on Te (55% on Te2 and 12% on Te1) and 24% on O. Under 40 cm⁻¹ the fit can be off by tens of cm⁻¹, and can hide a weak instability.", "A separate calculation of its harmonic spectrum, by frozen waves, found no imaginary mode at its own wavevectors."]}, "run_times": {"this_property": ["Drawing of randomly displaced supercells: 3 s on 4 vCPUs (AMD EPYC).", "r²SCAN single point, 72 runs: from 8 s (78 atoms, 3 k-points) to 44 s (130 atoms, 6 k-points) on 16 vCPUs (AMD EPYC), summing to 20 min.", "r²SCAN single point, 2 runs (78 atoms, 2 k-points): 17 s each on 4 vCPUs (AMD EPYC).", "r²SCAN DFPT permittivity and Born charges with their ground state (26 atoms, 24 k-points, further k-points of its own for the field's response): 88 s on 4 vCPUs (Intel Xeon).", "phono3py and FourPhonon, phonon Boltzmann transport with three-phonon scattering and randomly sampled four-phonon processes, after a fit of force constants to given forces (26 atoms, 270 three-phonon q-points): 9.7 min on 16 vCPUs (AMD EPYC).", "Together these used 8.2 vCPU-hours."]}}